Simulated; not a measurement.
{"what": "The passage of one Mn atom through monolayer 1H-WSe₂ with no defect.", "series": ["Metals through monolayer 1H-WSe₂ with no defect (the metal changes)", "Mn through monolayer 1H-WSe₂ with no defect, under biaxial tension (the strain changes)", "Mn through openings in monolayer 1H-WSe₂ (the opening changes)", "Mn through sheets with no defect (the sheet changes)"], "method": "Plane-wave PAW DFT in our DFT code, with a smooth cutoff about 480 eV, Gaussian smearing of 0.01 eV, a dipole correction and a search for lower electronic states at each minimum and top. Structures, and every value that names no other method, are from r²SCAN+rVV10 on Γ alone, at its own lattice constant. The values of HSE06+rVV10, rev-vdW-DF2, RPBE are single points at those structures, and not their own minima or saddles. HSE06's rVV10 has our DFT code's own fitted damping. RPBE has no dispersion. Each value under energies includes the change that r²SCAN+rVV10 gave on a Γ-centred 3×3 k-mesh. The periodic cell is neutral, with one guest, and the sheet free-standing, with no substrate, metal film or field. Energies are static, with no zero-point or thermal terms, and with collinear spin and no spin–orbit coupling.", "search": "The learned potential PET-MAD-S 1.6 proposed the structures: it dropped the atom on up to ten spots of each face (or of one, where they're alike) and put it at 16 random places in the sheet, all within 2.5 Å of the cell's middle, and relaxed 10 ways through, of which 2 had their minima relaxed in DFT. The minima and tops given here were then relaxed in r²SCAN+rVV10, with every atom free and the cell fixed, the tops by a climbing elastic band. The atom was also dropped on any of the usual sites that those lacked in r²SCAN+rVV10 itself. The path is the lowest over all those hops, which may be joined through copies by symmetry. Hops that looked far lower than the highest weren't climbed. No path was tried on which the atom stays behind in place of one of the sheet's, so a lower route may exist. The landings and the path were chosen on the coarser k-mesh. In choosing the deepest minimum, one more within 0.15 eV of the lowest was also compared on the finer one.", "lab_check": "The barriers are unchecked, as we found no measured one for a metal's passage through a known opening. Against related measurements, mostly on supported sheets or bulk crystals, r²SCAN+rVV10 missed two of our marks. Taking a top under the free atom's energy plus 0.3 eV as passable, it gave 4 of 5 reported outcomes (3 of them inferred with DFT's help), but not the only one that was blocked, Au at bilayer silica. For K on graphene it gave a binding 46% (0.46 eV) stronger, and a height just over 7% lower, than those on graphite, against marks of 25% and 7%. It met our marks on 6 bond lengths in graphene's holes (1.2% off on average; 4 are EXAFS fits of N-doped carbon powders) and on adatoms' sites and magnetism (5 of 6 right, but not Co's site).", "known_errors": "The search can miss a lower path or minimum. A second one, with other random starts and twice the effort, moved 5 of 58 random cases' barriers by over 0.1 eV: one down by 0.4 eV (53%), and four up by 8 to 14%. Another learned potential led DFT to a barrier over 0.1 eV lower in 2 of 27 (by 4 to 5%), and to such a deeper minimum in 1 of 28 (by 7% of its binding). Cells about twice as large moved 10 barriers by 0.05 eV on average (1.5% of their mean, but 45% of the smallest), and their binding energies by up to 7%, though the cases that depend most on the k-mesh weren't among them. In 4 cases VASP, on the same structures, differed by up to 0.02 eV in the barrier (at most 8%) and up to 0.13 eV in the binding energy (29% of that one).", "definitions": "A minimum counts if the guest has pulled none of the sheet's atoms from its place, or else only where no other was found. A landing is the lowest such one that an atom dropped from that side relaxed into, which can lie within the sheet, or at which the proposed paths stopped at over 2.2 Å from the middle on that side, if the way from there has the same top. A barrier is the path's top over that landing, so it leaves out the energy to get away again afterwards. The binding energy is the free atom's and the empty sheet's, less that of the deepest minimum that counts, which needn't lie on the path. A height is over the sheet's middle plane, as that lies about the atom. The solid metal is Mn started in its antiferromagnetic γ form, which in r²SCAN+rVV10 slides to bcc.", "empty_sheet": {"cell": "W27Se54", "unstrained_lattice_constant_A": 3.299, "faces_are_alike": true, "widest_straight_channel_radius_to_the_nuclei_A": 1.9, "cell_moment_muB": {"r²SCAN+rVV10": 0.0, "HSE06+rVV10": 0.0, "rev-vdW-DF2": 0.0, "RPBE": 0.0}, "highest_filled_and_lowest_empty_level_from_the_upper_vacuum_eV": {"r²SCAN+rVV10": [-5.34, -3.64], "HSE06+rVV10": [-5.56, -3.5]}}, "free_atom_moment_muB": {"r²SCAN+rVV10": 5.0, "HSE06+rVV10": 5.0, "rev-vdW-DF2": 5.0, "RPBE": 5.0}, "outcome": "In r²SCAN+rVV10 the cell's moment is 5 μB at the upper landing and 3 at the top, so the barrier assumes that the spin changes freely on the way.", "energies": {"barrier_from_above_eV": {"r²SCAN+rVV10": 1.02, "HSE06+rVV10": 1.43, "rev-vdW-DF2": 0.56, "RPBE": 0.72}, "binding_energy_eV": {"r²SCAN+rVV10": 0.51, "HSE06+rVV10": 0.27, "rev-vdW-DF2": 0.36, "RPBE": -0.09}, "top_over_the_free_atom_eV": {"r²SCAN+rVV10": 0.51, "HSE06+rVV10": 1.16, "rev-vdW-DF2": 0.2, "RPBE": 0.8}, "deepest_minimum_over_the_solid_metal_eV": {"r²SCAN+rVV10": 2.94}, "top_over_the_solid_metal_eV": {"r²SCAN+rVV10": 3.97}}, "agreement": {"barrier_from_above": "The 4 functionals span 0.87 eV (85% of r²SCAN+rVV10's value), and agree on the sign.", "binding_energy": "The 4 functionals span 0.60 eV (118% of r²SCAN+rVV10's value), and differ in sign.", "top_over_the_free_atom": "The 4 functionals span 0.96 eV (188% of r²SCAN+rVV10's value), and agree on the sign."}, "rates": {"about": "log₁₀ of the passages a second of an atom at the upper landing, by Arrhenius's law with an assumed, and not calculated, attempt frequency of 10¹³ per second. It leaves out getting away on the far side, and the atom's leaving by easier ways.", "at_100_C": {"r²SCAN+rVV10": -0.8, "HSE06+rVV10": -6.3, "rev-vdW-DF2": 5.4, "RPBE": 3.3, "spread_in_decades": 11.8}, "at_400_C": {"r²SCAN+rVV10": 5.4, "HSE06+rVV10": 2.3, "rev-vdW-DF2": 8.8, "RPBE": 7.6, "spread_in_decades": 6.5}}, "landing_from_above": {"height_A": 3.39, "nearest_neighbours_A": {"Se": [2.64, 2.64, 2.64]}, "guest_hirshfeld_moment_muB": 5.28, "guest_bader_charge_e": 0.64, "largest_move_of_a_sheet_atom_A": 0.08, "cell_moment_muB": {"r²SCAN+rVV10": 5.0, "HSE06+rVV10": 5.0, "rev-vdW-DF2": 5.0, "RPBE": 5.0}, "highest_filled_and_lowest_empty_level_from_the_upper_vacuum_eV": {"r²SCAN+rVV10": [-3.72, -3.57], "HSE06+rVV10": [-3.88, -3.44]}}, "top_of_the_path": {"height_A": 1.88, "nearest_neighbours_A": {"Se": [2.27, 2.27, 2.73], "W": [2.35, 3.17, 3.17]}, "guest_hirshfeld_moment_muB": 3.45, "guest_bader_charge_e": 0.7, "sheet_bonds_opened": ["Se–W from 2.53 to 3.43 Å", "Se–W from 2.53 to 3.43 Å"], "largest_move_of_a_sheet_atom_A": 0.76, "cell_moment_muB": {"r²SCAN+rVV10": 3.0, "HSE06+rVV10": 3.0, "rev-vdW-DF2": 3.0, "RPBE": 3.0}, "highest_filled_and_lowest_empty_level_from_the_upper_vacuum_eV": {"r²SCAN+rVV10": [-4.98, -3.74], "HSE06+rVV10": [-5.27, -3.57]}, "energy_of_bending_the_sheet_alone_eV": 4.11}, "path": {"about": "From above to below, in r²SCAN+rVV10, without the finer mesh. Energies count from the landing from above, and the images' include the smearing's entropy.", "steps": [{"minimum_eV": 0.0, "height_A": 3.39, "nearest_neighbours_A": {"Se": [2.64, 2.64, 2.64]}}, {"hop": "climbed", "top_eV": 1.01, "images_height_A": [3.39, 2.89, 2.54, 2.22, 1.88, 1.69, 1.6, 1.4], "images_eV": [0.0, 0.26, 0.64, 0.91, 1.01, 0.93, 0.89, 0.76], "images_cell_moment_muB": [5.0, 5.0, 3.0, 3.0, 3.0, 3.0, 3.0, 3.0]}, {"minimum_eV": 0.76, "height_A": 1.4, "nearest_neighbours_A": {"Se": [2.23, 2.31, 2.33], "W": [2.4, 2.52, 2.69]}}, {"hop": "climbed", "top_eV": 0.78, "images_height_A": [1.4, 1.35, 1.24, 0.87, 0.48, 0.24, -0.01], "images_eV": [0.76, 0.78, 0.68, 0.72, 0.66, 0.59, 0.59], "images_cell_moment_muB": [3.0, 3.0, 3.0, 3.0, 3.0, 3.0, 3.0]}, {"minimum_eV": 0.59, "height_A": -0.01, "nearest_neighbours_A": {"W": [2.31, 2.31, 2.31], "Se": [2.5, 2.5, 2.5, 2.52, 2.52, 2.52]}}, {"hop": "a copy of another by symmetry", "top_eV": 0.78, "images_height_A": [0.01, -0.24, -0.48, -0.87, -1.24, -1.35, -1.4], "images_eV": [0.59, 0.59, 0.66, 0.72, 0.68, 0.78, 0.76], "images_cell_moment_muB": [3.0, 3.0, 3.0, 3.0, 3.0, 3.0, 3.0]}, {"minimum_eV": 0.76, "height_A": -1.4, "nearest_neighbours_A": {"Se": [2.23, 2.31, 2.33], "W": [2.4, 2.52, 2.69]}}, {"hop": "a copy of another by symmetry", "top_eV": 1.01, "images_height_A": [-1.4, -1.6, -1.69, -1.88, -2.22, -2.54, -2.89, -3.39], "images_eV": [0.76, 0.89, 0.93, 1.01, 0.91, 0.64, 0.26, 0.0], "images_cell_moment_muB": [3.0, 3.0, 3.0, 3.0, 3.0, 3.0, 5.0, 5.0]}, {"minimum_eV": 0.0, "height_A": -3.39, "nearest_neighbours_A": {"Se": [2.64, 2.64, 2.64]}}], "higher_paths_tops_eV": [1.98]}, "structures": {"about": "Cartesian positions in Å, from r²SCAN+rVV10, of the guest and of 24 of the sheet's atoms about its way.", "cell": [[14.846, 8.572, 0.0], [-14.846, 8.572, 0.0], [0.0, 0.0, 17.0]], "empty": ["W 3.30 1.90 0.00", "W 0.00 1.90 0.00", "Se 1.65 0.95 1.67", "Se 1.65 0.95 -1.67", "Se 0.00 3.81 1.67", "Se 0.00 3.81 -1.67", "W -3.30 -3.81 0.00", "Se -1.65 -4.76 1.67", "Se -1.65 -4.76 -1.67", "W 0.00 -3.81 0.00", "W -1.65 -0.95 0.00", "Se 0.00 -1.90 1.67", "Se 0.00 -1.90 -1.67", "W 1.65 -0.95 0.00", "Se 3.30 -1.90 1.67", "Se 3.30 -1.90 -1.67", "W -4.95 -0.95 0.00", "Se -3.30 -1.90 1.67", "Se -3.30 -1.90 -1.67", "Se -4.95 0.95 1.67", "Se -4.95 0.95 -1.67", "W -3.30 1.90 0.00", "Se -1.65 0.95 1.67", "Se -1.65 0.95 -1.67"], "landing_from_above": ["Mn -1.65 -0.95 3.45", "W 3.30 1.91 0.00", "W 0.04 1.90 0.01", "Se 1.68 0.97 1.69", "Se 1.66 0.96 -1.67", "Se 0.01 3.82 1.66", "Se 0.00 3.80 -1.66", "W -3.28 -3.84 0.01", "Se -1.65 -4.80 1.69", "Se -1.65 -4.77 -1.67", "W -0.02 -3.84 0.01", "W -1.65 -0.95 0.08", "Se 0.06 -1.94 1.71", "Se -0.02 -1.89 -1.61", "W 1.67 -0.92 0.01", "Se 3.32 -1.90 1.66", "Se 3.29 -1.90 -1.66", "W -4.97 -0.92 0.01", "Se -3.36 -1.94 1.71", "Se -3.28 -1.89 -1.61", "Se -4.98 0.97 1.69", "Se -4.95 0.96 -1.67", "W -3.34 1.90 0.01", "Se -1.65 1.02 1.71", "Se -1.65 0.93 -1.61"], "top_of_the_path": ["Mn -0.92 -0.53 1.97", "W 3.28 1.89 0.08", "W -0.06 1.94 0.17", "Se 1.64 0.94 1.80", "Se 1.57 0.91 -1.49", "Se 0.01 3.93 1.71", "Se 0.00 3.76 -1.59", "W -3.30 -3.81 -0.03", "Se -1.67 -4.80 1.65", "Se -1.61 -4.75 -1.67", "W 0.05 -3.87 0.06", "W -1.72 -1.00 -0.19", "Se 0.44 -2.34 2.11", "Se 0.06 -1.95 -1.59", "W 1.65 -1.02 0.17", "Se 3.41 -1.96 1.71", "Se 3.26 -1.88 -1.59", "W -4.95 -0.95 -0.03", "Se -3.27 -1.89 1.61", "Se -3.39 -1.96 -1.79", "Se -4.99 0.95 1.65", "Se -4.92 0.98 -1.67", "W -3.32 1.97 0.06", "Se -1.81 1.55 2.12", "Se -1.66 1.03 -1.59"]}, "run_times": ["relaxation with r²SCAN+rVV10 in our DFT code (3 atoms): 8 s on 8 vCPUs (AMD EPYC).", "starting structures, relaxed by the learned potential PET-MAD-S 1.6 (81 atoms): 38 s on 4 vCPUs (AMD EPYC).", "r²SCAN+rVV10 relaxations in our DFT code, with searches for lower electronic states, 12 runs (81 to 82 atoms): 138 to 940 s each on 16 vCPUs (AMD EPYC, Intel Xeon).", "a search for resting places and paths, by the learned potential PET-MAD-S 1.6 (82 atoms): 1,291 s on 8 vCPUs (AMD EPYC).", "r²SCAN+rVV10 climbing elastic band in our DFT code, with a search for lower electronic states at its top, 7 runs (82 atoms): 1,022 to 4,829 s each on 16 vCPUs (AMD EPYC, Intel Xeon).", "single points in our DFT code, with searches for lower electronic states, by r²SCAN+rVV10, rev-vdW-DF2, RPBE, 5 runs (1 to 82 atoms): 38 to 1,204 s each on 16 vCPUs (AMD EPYC, Intel Xeon 6975P-C).", "HSE06+rVV10 single point in our DFT code, started from r²SCAN+rVV10's, with searches for lower electronic states, 4 runs (1 to 82 atoms): 14 to 51 s each on one H200.", "single points in our DFT code, with searches for lower electronic states, by r²SCAN+rVV10 (81 atoms): 225 s on 16 vCPUs (AMD EPYC).", "r²SCAN+rVV10 relaxation of the solid metal in our DFT code (2 atoms): 13 s on 8 vCPUs (AMD EPYC)."]}